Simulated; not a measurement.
{"formula": "Pb2BrF3", "space_group": "C2/m", "property": "band gap", "method": {"name": "HSE06, without phonons or spin–orbit coupling, but for the values that name the coupling", "program": "dft", "known_error": "In our tests on ten halides of Tl or Pb, HSE06 without spin–orbit coupling missed the measured gap by 0.3 eV on average, either way."}, "notes": ["HSE06's band edges were sought on its k-mesh, at points where the ground state's bands lie at or near their edges, and where its own levels pointed to a narrower gap. So a place that symmetry doesn't fix is usually taken from those bands, and is only rough.", "The change that spin–orbit coupling makes to the gap is from HSE06 made self-consistent with it.", "In our tests on five halides of Tl or Pb, HSE06's gap with the coupling was 0.4 to 1.0 eV narrower than the measured one.", "Coordinates of k are in the reciprocal axes of the conventional cell."], "caution": "The crystal's structure or ground state is in some doubt; see the notes after the results.", "values": {"band_gap_eV": 4.61, "gap_type": "indirect, but nearly direct", "valence_top_at": "near k = (0.41, 0, −0.06)", "conduction_bottom_at": "Γ", "least_direct_gap_eV": 4.63, "least_direct_gap_at": "Γ", "band_gap_with_spin_orbit_eV": 4.27, "least_direct_gap_with_spin_orbit_eV": 4.29}, "structure": {"cell": {"a": 16.726, "b": 4.313, "c": 7.861, "beta": 119.78}, "sites": [["Pb", "4i", 0.0211, 0, 0.2735], ["Pb", "4i", 0.2953, 0, 0.765], ["Br", "4i", 0.3571, 0, 0.2588], ["F", "4i", 0.0908, 0, 0.05], ["F", "4i", 0.1933, 0, 0.4206], ["F", "4i", 0.4387, 0, 0.7748]], "relaxed_in": "r²SCAN", "starting_structure": "a calculated one from the Alexandria database"}, "ground_state": {"method": "r²SCAN", "program": "dft", "energy_above_hull_meV_per_atom": 16, "band_gap_eV": 4.07, "band_gap_with_spin_orbit_eV": 3.72, "magnetic_order": "none"}, "notes_on_the_results": {"notes": ["At their nearest, the two edges' k-points lie 0.16 Å⁻¹ apart.", "The remaining notes are on the crystal's structure and ground state.", "Started from a learned potential's guess instead, DFT relaxes the crystal into another form, with space group C2/m and 20.29 Å³ per atom, which is 4 meV per atom lower."]}, "run_times": {"this_property": ["HSE06 single point with band energies, 2 runs (12 atoms): 7 s (16 k-points, bands at 1 k-point) and 22 s (36 k-points, bands at 8 k-points) on 16 vCPUs (Intel Xeon).", "HSE06+SOC single point with band energies (12 atoms, 16 k-points, bands at 1 k-point): 37 s on 16 vCPUs (Intel Xeon).", "Together these used 18 vCPU-minutes."]}}